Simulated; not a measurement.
{"formula": "Y2Ru2In3", "space_group": "C2/m", "property": "electric field gradients and quadrupole couplings", "method": {"name": "r²SCAN", "program": "dft", "known_error": "In our tests on 74 crystals, 83 quadrupole couplings of various elements lay typically 10% from the measured ones, and within 25% four times in five, though small ones can be far off."}, "notes": ["The gradients are for atoms at rest. Vzz is the tensor's principal value of largest size. A coupling is the size of eQVzz/h, for the isotope's tabulated quadrupole moment Q (Stone, IAEA, INDC(NDS)-0833, 2021). A site's number counts its element's sites in the structure's order.", "Spin–orbit coupling is left out, which can move the gradients at and beside In. In our tests it moved some heavy elements' by next to nothing, and Bi's in Bi₂Se₃ by over half."], "caution": "Some of these results are doubtful; see the notes after them.", "values": {"sites": {"Y": {"Vzz_1e21_V_per_m2": -7.48, "asymmetry": 0.15}, "Ru": {"Vzz_1e21_V_per_m2": -8.07, "asymmetry": 0.86, "isotope": "101Ru", "quadrupole_coupling_size_MHz": 89.8, "highest_NQR_line_MHz": 24.3}, "In1": {"Vzz_1e21_V_per_m2": 23.5, "asymmetry": 0.66, "Vzz_axis": "at 80° to its shortest bond (to Ru)", "isotope": "115In", "quadrupole_coupling_size_MHz": 438, "highest_NQR_line_MHz": 70.3}, "In2": {"Vzz_1e21_V_per_m2": -11.2, "asymmetry": 0.37, "Vzz_axis": "towards a neighbouring In", "isotope": "115In", "quadrupole_coupling_size_MHz": 208, "highest_NQR_line_MHz": 34.4}}}, "structure": {"cell": {"a": 10.011, "b": 4.281, "c": 7.534, "beta": 110.88}, "sites": [["Y", "4i", 0.3484, 0, 0.2101], ["Ru", "4i", 0.363, 0, 0.8058], ["In", "2a", 0, 0, 0], ["In", "4i", 0.1347, 0, 0.4498]], "relaxed_in": "r²SCAN", "starting_structure": "a calculated one from the Alexandria database"}, "ground_state": {"method": "r²SCAN", "program": "dft", "energy_above_hull_meV_per_atom": 35, "magnetic_order": "none"}, "notes_on_the_results": {"notes": ["By Löwdin's projections, In1's p orbital along the axis of Vzz holds 0.62 electrons, and the two across it 0.80 each on average; In2's p orbital along the axis of Vzz holds 0.82 electrons, and the two across it 0.71 each on average. These counts move charge from anions to cations, so they compare only between sites with like neighbours, and to about 0.03 electron. In our tests an imbalance of under 0.2 electron followed the gradient poorly.", "At Y and Ru, a coarser mesh of k-points may change the gradient by up to a quarter, or by 0.04 × 10²¹ V/m² where it is small.", "Where the asymmetry is near 1, Vzz's sign and axis say little."]}, "run_times": {"this_property": ["r²SCAN single point with electric field gradients, 2 runs (7 atoms): 15 s (1,512 k-points) and 27 s (2,800 k-points) on 16 vCPUs (AMD EPYC).", "r²SCAN single point (7 atoms, 576 k-points): 38 s on 4 vCPUs (AMD EPYC).", "Together these used 14 vCPU-minutes."]}}